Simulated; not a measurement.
{"title": "SiH₂Cl₂(g) → SiHCl₂* + H*, at the two atoms of one dimer (bare Si and bare Si) on Si(001)-2×1, with one Sb atom in the nearest like top site that isn't bonded to the site", "sort": "dissociative adsorption", "process": "epitaxy on Si from the vapour, or its doping, pretreatment or contamination", "equation": "SiH₂Cl₂(g) → SiHCl₂* + H*", "surface": "Si(001)-2×1, with one Sb atom in the nearest like top site that isn't bonded to the site: rows of dimers, eight to a cell. It is clean. The site is the two atoms of one dimer (Si and Si), which are bare. In the equation, * marks a group on the surface.", "molecules": ["dichlorosilane"], "series": [{"series": "dissociative adsorption, as a guest atom changes (reaction: SiH₂Cl₂(g) → SiHCl₂* + H*; crystal: Si; face: (001)-2×1; cover of the other sites: none; at the two atoms of one dimer (bare Si and bare Si))", "what_changes": "a guest atom", "here": "with one Sb atom in the nearest like top site that isn't bonded to the site"}, {"series": "dissociative adsorption, as the reaction changes (crystal: Si; face: (001)-2×1; cover of the other sites: none; a guest atom: with one Sb atom in the nearest like top site that isn't bonded to the site; at the two atoms of one dimer (bare Si and bare Si))", "what_changes": "the reaction", "here": "SiH₂Cl₂(g) → SiHCl₂* + H*"}], "method": {"slab": "The slab has 7 atomic layers, and was built at the bulk's r²SCAN+rVV10 lattice constants. Its lowest two layers are held, as is the underside's ending of H. The top's reconstruction and cover were chosen, and weren't tested against others. For this record DFT relaxed all but the 64 held atoms of the slab's 144 (Si₁₁₁SbH₃₂), in a periodic cell of 15.37 by 15.37 Å at 90° (2.36 nm²) that is 27.5 Å high.", "dft": "Plane-wave PAW DFT in our DFT code, with a cutoff of 510 eV (around which the plane waves fade out), the single k-point (0.25, 0.25), Gaussian smearing of 0.02 eV and a dipole correction. Each gas is one molecule in a box, at the same cutoff. Structures were converged on r²SCAN+rVV10's own forces, to 0.03 eV/Å unless a doubt says otherwise, by our optimiser, in which a learned potential only chooses the next point. Each energy is then a single point with a search for lower electronic states, magnetic ones included. The values in HSE06-D3(BJ), rev-vdW-DF2 and RPBE are such single points on r²SCAN+rVV10's structures, and not those methods' own minima or saddles. RPBE has no dispersion term, so can put a state that dispersion binds, as it does a large adsorbed molecule, far too high.", "search": "Paths were searched with the potential PET-MAD (PET-MAD-S 1.6, learned from r²SCAN without spin), with D3(BJ) added. From 2 choices of reacting atoms it relaxed 210 poses with the bonds half made, tried to climb from 29 of them to saddles, and drove the bonds from 20 other starts, and found 11 paths, repeats included. Some of those tries were on this slab with its other bare atoms of group IV capped by H, since the potential can let them catch the fragments. A saddle from there was only a first guess on the bare slab. 3 of the lowest paths were then tried in DFT. The record gives one that runs downhill from the gas if there is one, and otherwise the lowest, preferring those without side reactions. Each saddle has a negative curvature in DFT, and was followed down on both sides. A lower path, or another reaction altogether, may exist. Any barrier between the gas and the path's start wasn't searched for in DFT. For the adsorbed gas, DFT also began from a like step's form, with this step's elements put in and relaxed on a learned potential.", "zero_point_terms": "They are harmonic, from the vibrations of 11 atoms at and around the reacting bonds, with all the others held. Each is for r²SCAN+rVV10's own states, and needn't suit a method whose value is between others.", "warnings": "The optimiser's points go through the program's interface for dynamics, which can warn of a trajectory's energy whenever the search jumps to an unrelated structure. A real change of electronic state at a given structure shows against its single point, and is then listed as a doubt."}, "known_errors": ["This sort of step missed our check against measurements. Against 3 measured activation energies of hydrides' and HCl's sticking on Si(001) and Ge(001), with zero-point terms added and the lowest of our mechanisms for each, r²SCAN+rVV10 was off by 0.33 eV on average (98% of their mean size), and too low in each. On the same structures the error was 0.26 eV (77%) in HSE06-D3(BJ), 0.21 eV (62%) in rev-vdW-DF2, 0.19 eV (57%) in RPBE. An apparent activation energy of sticking is only a rough measure of the saddle's energy from the gas.", "In 94 random steps of this kind, a second search with two to four times the tries found a path more than 0.1 eV lower, or one with no barrier, in 6, where barriers averaged 1.0 eV. Six slower ones hadn't ended, and neither search can find a mechanism that wasn't among its routes.", "On our structures, mostly of non-metals, VASP's single points repeated 133 of r²SCAN+rVV10's barriers to 0.008 eV on average (1% of their mean size), and 159 reaction energies to 0.012 eV (1%). A finer k-mesh moved such values by under 0.01 eV on average (under 1%), and by 0.17 eV at most.", "Energies are electronic ones, extrapolated to no smearing, with no zero-point, thermal or entropy terms and no spin–orbit coupling. They hold for this slab and coverage, and the slab's size wasn't varied for this case."], "doubts": ["Some of these results are doubtful; see the notes after them."], "reacting_bonds": {"site_and_mechanism": "SiHCl₂ goes to a surface Si atom and H to the other", "bonds_to_form": ["Si145–Si12", "H148–Si11"], "bonds_to_break": ["Si145–H148"]}, "outcome": "One saddle was found on the path.", "values": [{"quantity": "barrier", "definition": "The energy of the saddle less that of the adsorbed complex. The path itself starts 0.05 eV above the latter, and no barrier between those two was calculated.", "eV": {"r²SCAN+rVV10": 0.2, "HSE06-D3(BJ)": 0.2, "rev-vdW-DF2": 0.27, "RPBE": 0.27}, "agreement": "The slab's 3 methods with dispersion span 0.07 eV, or 35% of r²SCAN+rVV10's value.", "zero_point_term_to_add_eV": {"r²SCAN+rVV10": -0.02}}, {"quantity": "saddle's energy from the gas", "definition": "The energy of the saddle less that of the reactants apart. It's negative where the saddle lies below the gas's level.", "eV": {"r²SCAN+rVV10": -0.23, "HSE06-D3(BJ)": -0.39, "rev-vdW-DF2": -0.14, "RPBE": 0.4}, "agreement": "The slab's 3 methods with dispersion agree on the sign, and span 0.25 eV, or 109% of r²SCAN+rVV10's value. RPBE, without dispersion, has the opposite sign to r²SCAN+rVV10.", "zero_point_term_to_add_eV": {"r²SCAN+rVV10": -0.01}}, {"quantity": "reverse barrier", "definition": "The energy of the saddle less that of the path's end.", "eV": {"r²SCAN+rVV10": 2.22, "HSE06-D3(BJ)": 2.19, "rev-vdW-DF2": 2.09, "RPBE": 2.09}, "agreement": "The slab's 3 methods with dispersion span 0.13 eV, or 6% of r²SCAN+rVV10's value.", "zero_point_term_to_add_eV": {"r²SCAN+rVV10": -0.03}}, {"quantity": "largest rise", "definition": "Each method's own largest rise from one state to a later one, between the reactants and the products, among the states that it calculated. In r²SCAN+rVV10 it's from the adsorbed complex to the saddle.", "eV": {"r²SCAN+rVV10": 0.2, "HSE06-D3(BJ)": 0.2, "rev-vdW-DF2": 0.27, "RPBE": 0.4}, "agreement": "The slab's 3 methods with dispersion span 0.07 eV, or 35% of r²SCAN+rVV10's value.", "zero_point_term_to_add_eV": {"r²SCAN+rVV10": -0.02}}, {"quantity": "adsorption energy", "definition": "The energy of the adsorbed complex less that of the reactants apart. It's negative where the gas binds, before it reacts. Only places near the reacting sites were searched.", "eV": {"r²SCAN+rVV10": -0.43, "HSE06-D3(BJ)": -0.59, "rev-vdW-DF2": -0.41, "RPBE": 0.12}, "agreement": "The slab's 3 methods with dispersion agree on the sign, and span 0.18 eV, or 42% of r²SCAN+rVV10's value. RPBE, without dispersion, has the opposite sign to r²SCAN+rVV10.", "zero_point_term_to_add_eV": {"r²SCAN+rVV10": 0.01}}, {"quantity": "reaction energy", "definition": "The energy of the path's end less that of the reactants apart. It's negative where the step releases energy. The product is the minimum in which this path ends, and may not be the lowest.", "eV": {"r²SCAN+rVV10": -2.45, "HSE06-D3(BJ)": -2.58, "rev-vdW-DF2": -2.24, "RPBE": -1.7}, "agreement": "The slab's 3 methods with dispersion agree on the sign, and span 0.34 eV, or 14% of r²SCAN+rVV10's value. RPBE, without dispersion, has the same sign as r²SCAN+rVV10.", "zero_point_term_to_add_eV": {"r²SCAN+rVV10": 0.02}}, {"quantity": "reaction energy to the lowest product found", "definition": "The same equation's energy, to the lowest product of a separate search over sites and conformers, which a learned potential proposed and DFT relaxed. No path to that product was calculated. This case's series take this value. Its route or site, before it relaxed: SiHCl₂ goes to a surface Si atom and H to the other. In it Si11 is bonded to H148, Si27, Si23 and Si12; Si12 is bonded to Si145, Si28, Si24 and Si11; Si145 is bonded to H149, Cl147, Cl146 and Si12; H148 is bonded to Si11. It's the lower of the two in r²SCAN+rVV10, but in RPBE the product of the plain reaction energy lies lower.", "eV": {"r²SCAN+rVV10": -2.53, "HSE06-D3(BJ)": -2.69, "rev-vdW-DF2": -2.33, "RPBE": -1.66}, "agreement": "The slab's 3 methods with dispersion agree on the sign, and span 0.36 eV, or 14% of r²SCAN+rVV10's value. RPBE, without dispersion, has the same sign as r²SCAN+rVV10."}], "rate_constants": {"about": "log₁₀ of rates in s⁻¹ over one saddle at one site, by harmonic transition-state theory. Each takes its method's energies, and r²SCAN+rVV10's quantum vibrations of the atoms that the zero-point terms cover, with those under 50 cm⁻¹ raised to that. The spread is that of the methods with dispersion. It isn't the whole error, since tunnelling, other paths, anharmonic motion and the other atoms' entropy are left out. None is given where a barrier is too low for the theory, or from a molecule that the method binds by under 3kT. They haven't been checked against measurements, and aren't rates of growth or etching.", "tables": [{"of": "From the gas over the saddle. It's for a free site and an ideal gas at 1 Torr, and holds while adsorbed molecules mostly desorb again. None is given where they would mostly fill the site.", "rates": [{"celsius": 400, "log10_per_second": {"r²SCAN+rVV10": 2.4, "HSE06-D3(BJ)": 3.6, "rev-vdW-DF2": 1.8, "RPBE": -2.3}, "spread_in_decades": 1.8}, {"celsius": 600, "log10_per_second": {"r²SCAN+rVV10": 2.2, "HSE06-D3(BJ)": 3.1, "rev-vdW-DF2": 1.7, "RPBE": -1.4}, "spread_in_decades": 1.4}, {"celsius": 800, "log10_per_second": {"r²SCAN+rVV10": 2.1, "HSE06-D3(BJ)": 2.9, "rev-vdW-DF2": 1.7, "RPBE": -0.8}, "spread_in_decades": 1.2}, {"celsius": 1000, "log10_per_second": {"r²SCAN+rVV10": 2.1, "HSE06-D3(BJ)": 2.7, "rev-vdW-DF2": 1.7, "RPBE": -0.4}, "spread_in_decades": 1.0}]}, {"of": "From the adsorbed complex over the saddle. The molecule can desorb instead, so this doesn't rank gases by how readily they react.", "rates": [{"celsius": 400, "log10_per_second": {"r²SCAN+rVV10": 10.7, "HSE06-D3(BJ)": 10.8, "rev-vdW-DF2": 10.2, "RPBE": null}, "spread_in_decades": 0.6}, {"celsius": 600, "log10_per_second": {"r²SCAN+rVV10": 11.0, "HSE06-D3(BJ)": 11.0, "rev-vdW-DF2": 10.6, "RPBE": null}, "spread_in_decades": 0.4}, {"celsius": 800, "log10_per_second": {"r²SCAN+rVV10": 11.2, "HSE06-D3(BJ)": 11.2, "rev-vdW-DF2": 10.9, "RPBE": null}, "spread_in_decades": 0.3}, {"celsius": 1000, "log10_per_second": {"r²SCAN+rVV10": 11.3, "HSE06-D3(BJ)": 11.4, "rev-vdW-DF2": 11.1, "RPBE": null}, "spread_in_decades": 0.3}]}, {"of": "Backwards from the path's end over the saddle.", "rates": [{"celsius": 400, "log10_per_second": {"r²SCAN+rVV10": -3.6, "HSE06-D3(BJ)": -3.4, "rev-vdW-DF2": -2.7, "RPBE": -2.7}, "spread_in_decades": 0.9}, {"celsius": 600, "log10_per_second": {"r²SCAN+rVV10": 0.2, "HSE06-D3(BJ)": 0.3, "rev-vdW-DF2": 0.9, "RPBE": 0.9}, "spread_in_decades": 0.7}, {"celsius": 800, "log10_per_second": {"r²SCAN+rVV10": 2.6, "HSE06-D3(BJ)": 2.7, "rev-vdW-DF2": 3.1, "RPBE": 3.1}, "spread_in_decades": 0.5}, {"celsius": 1000, "log10_per_second": {"r²SCAN+rVV10": 4.2, "HSE06-D3(BJ)": 4.3, "rev-vdW-DF2": 4.7, "RPBE": 4.7}, "spread_in_decades": 0.5}]}]}, "notes": ["HSE06-D3(BJ)'s values are less sure, since the program warned of the surface before the step, the path's start, the saddle, the path's end and the adsorbed complex (dispersion reference change)."], "states": {"about": "All of these are r²SCAN+rVV10's, unless a key names another method. An atom's number is its place in the cell, and a bonded neighbour is any atom within about 1.3 times the sum of the covalent radii, which at a saddle can be a mere contact. Energies count from the surface before the step, with any arriving gas far away. An imaginary wavenumber is from DFT's curvature along a direction that the optimiser's model gave, so its size is a lower limit. Stiff vibrations are the harmonic ones above 1300 cm⁻¹, of the atoms around the reacting bonds alone. Bader's charges are left out where their basins were doubtful, and on a slab with covalent bonds between like atoms, where their signs can mislead. Löwdin's are on another scale, and are too positive by the electrons that their orbitals miss, as their mean shows. Atoms' moments are Hirshfeld's. A slab's gap and edges are those of the whole thin slab at its k-points, surface states and underside included, so they aren't the material's own. Those points omit Γ, so they can overstate even the slab's gap, and serve only to compare states. Where a molecule has no bound empty level, its LUMO is a state of its box. The dipole is the whole cell's, and is positive where its positive end is on top.", "in_order": [{"state": "the surface before the step", "is": "a minimum", "bonded_neighbours_Å": {"Si11": "Si27 2.31, Si12 2.32, Si23 2.32", "Si12": "Si11 2.32, Si28 2.37, Si24 2.39"}, "loewdin_charges_e": {"Si11": 0.23, "Si12": -0.13, "mean of all atoms": 0.04}, "moments_muB": {"cell": 1.0, "Si8": 0.58}, "gap_eV": {"r²SCAN+rVV10": 0.49, "HSE06-D3(BJ)": 0.83}, "band_edges_from_the_vacuum_eV": {"r²SCAN+rVV10": {"highest_filled": -5.19, "lowest_empty": -4.69}, "HSE06-D3(BJ)": {"highest_filled": -5.31, "lowest_empty": -4.49}}, "dipole_e_Å": -0.27}, {"state": "the arriving gas", "is": "a molecule of SiH₂Cl₂", "lengths_Å": {"Si145–H148": 1.47}, "stiff_vibrations_per_cm": [2268, 2280], "bonded_neighbours_Å": {"Si145": "H148 1.47, H149 1.47, Cl146 2.04, Cl147 2.04", "H148": "Si145 1.47"}, "loewdin_charges_e": {"Si145": 0.97, "H148": -0.08, "mean of all atoms": 0.07}, "homo_lumo_gap_eV": {"r²SCAN+rVV10": 7.38, "HSE06-D3(BJ)": 8.03}}, {"state": "the adsorbed complex", "is": "a minimum off the path, the lowest that was found with the gas whole, which may lie at another site", "energy_eV": -0.43, "lengths_Å": {"Si145–H148": 1.47, "Cl146–Si11": 2.56, "Si145–Si12": 3.54}, "stiff_vibrations_per_cm": [2286, 2320], "bonded_neighbours_Å": {"Si11": "Si27 2.33, Si23 2.34, Si12 2.38, Cl146 2.56", "Si12": "Si11 2.38, Si28 2.38, Si24 2.39", "Si145": "H148 1.47, H149 1.47, Cl147 2.04, Cl146 2.11", "Cl146": "Si145 2.11, Si11 2.56", "H148": "Si145 1.47"}, "loewdin_charges_e": {"Si11": 0.26, "Si12": -0.22, "Si145": 0.93, "Cl146": -0.11, "H148": -0.05, "mean of all atoms": 0.04}, "moments_muB": {"cell": 1.0, "Si8": 0.59}, "gap_eV": {"r²SCAN+rVV10": 0.5, "HSE06-D3(BJ)": 0.85}, "dipole_e_Å": 0.02, "other_bonds_since_the_reactants": "Si11–Cl146 formed"}, {"state": "the path's start", "is": "a minimum", "energy_eV": -0.38, "lengths_Å": {"Si145–Si12": 3.79, "H148–Si11": 1.86, "Si145–H148": 1.53}, "stiff_vibrations_per_cm": [1878, 2307], "bonded_neighbours_Å": {"Si11": "H148 1.86, Si27 2.33, Si23 2.34, Si12 2.37", "Si12": "Si11 2.37, Si28 2.38, Si24 2.39", "Si145": "H149 1.47, H148 1.53, Cl147 2.02, Cl146 2.03", "H148": "Si145 1.53, Si11 1.86"}, "loewdin_charges_e": {"Si11": 0.23, "Si12": -0.19, "Si145": 1.0, "H148": -0.11, "mean of all atoms": 0.04}, "moments_muB": {"cell": 1.0, "Si8": 0.59}, "gap_eV": {"r²SCAN+rVV10": 0.49, "HSE06-D3(BJ)": 0.83}, "dipole_e_Å": -0.07}, {"state": "the saddle", "is": "a saddle", "energy_eV": -0.23, "lengths_Å": {"Si145–Si12": 2.89, "H148–Si11": 1.67, "Si145–H148": 1.61}, "angles_deg": {"H148–Si145–Si12": 81, "Si145–H148–Si11": 117}, "imaginary_wavenumber_per_cm": 90, "stiff_vibrations_per_cm": [1311, 1588, 2274], "bonded_neighbours_Å": {"Si11": "H148 1.67, Si27 2.34, Si23 2.34, Si12 2.37, Si145 2.79", "Si12": "Si28 2.37, Si11 2.37, Si24 2.38, Si145 2.89", "Si145": "H149 1.47, H148 1.61, Cl147 2.04, Cl146 2.07, Si11 2.79, Si12 2.89", "H148": "Si145 1.61, Si11 1.67"}, "loewdin_charges_e": {"Si11": 0.23, "Si12": -0.18, "Si145": 0.95, "H148": -0.06, "mean of all atoms": 0.04}, "moments_muB": {"cell": 1.0, "Si8": 0.59}, "gap_eV": {"r²SCAN+rVV10": 0.5, "HSE06-D3(BJ)": 0.86}, "dipole_e_Å": -0.29}, {"state": "the path's end", "is": "a minimum", "energy_eV": -2.45, "lengths_Å": {"Si145–Si12": 2.32, "H148–Si11": 1.49, "Si145–H148": 3.85}, "stiff_vibrations_per_cm": [2163, 2212], "bonded_neighbours_Å": {"Si11": "H148 1.49, Si23 2.35, Si27 2.35, Si12 2.41", "Si12": "Si145 2.32, Si28 2.35, Si24 2.36, Si11 2.41", "Si145": "H149 1.48, Cl147 2.05, Cl146 2.06, Si12 2.32", "H148": "Si11 1.49"}, "loewdin_charges_e": {"Si11": 0.16, "Si12": -0.01, "Si145": 0.81, "H148": -0.04, "mean of all atoms": 0.04}, "moments_muB": {"cell": 1.0, "Si8": 0.59}, "gap_eV": {"r²SCAN+rVV10": 0.56, "HSE06-D3(BJ)": 0.92}, "dipole_e_Å": -0.38}]}, "structures": {"about": "Positions in Å of the reacting groups and the atoms that hold them, with the vacuum along +z. The slab is periodic in its plane, so two bonded atoms may be printed a cell apart. The minima and saddles are r²SCAN+rVV10's.", "the path's start": "Si11 8.67 7.73 14.62; Si12 10.95 7.69 15.27; Si23 7.80 5.75 13.74; Si24 11.42 5.86 13.80; Si27 7.81 9.73 13.77; Si28 11.43 9.50 13.80; Si145 8.07 8.12 17.69; Cl146 6.29 8.76 18.43; Cl147 8.67 6.41 18.59; H148 7.75 7.74 16.24; H149 9.09 9.16 17.75", "the saddle": "Si11 8.61 7.73 14.65; Si12 10.92 7.69 15.17; Si23 7.80 5.72 13.74; Si24 11.42 5.81 13.79; Si27 7.81 9.74 13.77; Si28 11.43 9.54 13.78; Si145 9.10 7.98 17.39; Cl146 7.49 8.39 18.63; Cl147 9.84 6.23 18.13; H148 8.02 7.71 16.22; H149 9.87 9.23 17.45", "the path's end": "Si11 8.37 7.72 14.97; Si12 10.77 7.70 14.94; Si23 7.80 5.78 13.76; Si24 11.43 5.77 13.75; Si27 7.81 9.68 13.80; Si28 11.42 9.60 13.72; Si145 11.66 7.82 17.09; Cl146 11.25 9.68 17.87; Cl147 10.80 6.38 18.27; H148 7.88 7.69 16.38; H149 13.13 7.65 17.17"}, "notes_on_the_results": {"doubts": ["The program warned of the lowest product in HSE06-D3(BJ) (dispersion reference change).", "One of the potential's lowest adsorbed complexes reacted as DFT relaxed it, by this step or another, so there may be a way with no barrier, or a deeper well before the saddle."]}, "run_times": ["relaxations with the learned potential PET-MAD and D3(BJ) (144 atoms): 40 s on 8 vCPUs (AMD EPYC).", "r²SCAN+rVV10 relaxation in our DFT code, with the learned potential PET-MAD choosing the steps, 14 runs (144 to 149 atoms): 226 to 3,162 s each on 16 vCPUs (AMD EPYC, AMD EPYC 9755, Intel Xeon, Intel Xeon 6975P-C, Intel Xeon Platinum 8259CL).", "r²SCAN+rVV10 single point in our DFT code, with a search for lower electronic states, 17 runs (144 to 149 atoms): 111 to 670 s each on 16 vCPUs (AMD EPYC, AMD EPYC 9755).", "search for the step's paths with the learned potential PET-MAD and D3(BJ), 2 runs (149 to 162 atoms): 2,419 to 3,520 s each on 16 vCPUs (Intel Xeon).", "r²SCAN+rVV10 relaxation of a molecule in our DFT code, with the learned potential PET-MAD choosing the steps (5 atoms): 17 s on 8 vCPUs (AMD EPYC).", "r²SCAN+rVV10 single point of a molecule in our DFT code, with a search for lower electronic states (5 atoms): 21 s on 8 vCPUs (AMD EPYC).", "r²SCAN+rVV10 search for saddles and their ends in our DFT code, with the learned potential PET-MAD choosing the steps (149 atoms): 2,039 s on 16 vCPUs (AMD EPYC).", "rev-vdW-DF2 single point of a molecule in our DFT code, with a search for lower electronic states (5 atoms): 11 s on 8 vCPUs (AMD EPYC).", "RPBE single point of a molecule in our DFT code, with a search for lower electronic states (5 atoms): 7 s on 8 vCPUs (AMD EPYC).", "HSE06-D3(BJ) single point of a molecule in our DFT code, with a search for lower electronic states (5 atoms): 16 s on 8 vCPUs (AMD EPYC).", "rev-vdW-DF2 single point in our DFT code, with a search for lower electronic states, 2 runs (144 to 149 atoms): 121 to 322 s each on 16 vCPUs (AMD EPYC).", "RPBE single point in our DFT code, with a search for lower electronic states, 2 runs (144 to 149 atoms): 77 to 260 s each on 16 vCPUs (AMD EPYC, Intel Xeon).", "HSE06-D3(BJ) single point in our DFT code, with a search for lower electronic states (144 atoms): 22 s on one H200.", "rev-vdW-DF2 single points on 4 structures in our DFT code, with a search for lower electronic states (149 atoms): 969 s on 16 vCPUs (AMD EPYC 9755).", "RPBE single points on 4 structures in our DFT code, with a search for lower electronic states (149 atoms): 769 s on 16 vCPUs (AMD EPYC 9755).", "HSE06-D3(BJ) single points on 4 structures in our DFT code, with a search for lower electronic states (149 atoms): 85 s on one H100.", "r²SCAN+rVV10 force constants by finite differences in our DFT code, 5 runs (144 to 149 atoms): 765 to 3,118 s each on 16 vCPUs (AMD EPYC, Intel Xeon 6975P-C).", "r²SCAN+rVV10 force constants by finite differences in our DFT code (5 atoms): 58 s on 8 vCPUs (AMD EPYC).", "search for paths from the adsorbed complex with the learned potential PET-MAD and D3(BJ) (149 atoms): 4,221 s on 8 vCPUs (AMD EPYC 9755).", "search for the lowest product with the learned potential PET-MAD and D3(BJ) (149 atoms): 447 s on 16 vCPUs (AMD EPYC).", "HSE06-D3(BJ) single point in our DFT code, with a search for lower electronic states (149 atoms): 622 s on 16 vCPUs (AMD EPYC)."]}